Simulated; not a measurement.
{"formula": "C14H10N6S4Zn", "space_group": "P2_12_12", "property": "orbital make-up of the electronic states", "method": {"name": "r²SCAN+rVV10, with Löwdin's projections of the states", "program": "our DFT code", "known_error": "In our tests on 61 crystals, our DFT code and VASP agreed within 0.05 eV on a centre and 1 point on a share nine times in ten, but another choice of orbitals often changes a share by 10 to 60% of itself, and typically moves a centre by 0.1 eV, or by 0.3 for an early metal's d and 0.7 for a metal's p."}, "notes": ["Our DFT code projects the states on free atoms' orbitals, made orthogonal by Löwdin's method, and our own script averages over energy, so counts and shares are approximate.", "A shell's centre is the mean energy of the middle 80% of its filled states, over all its element's atoms, and its marks are the means around their 10% and 90% points. Its count includes its share of the bonds, so a formally empty shell has one too.", "In our tests against measurement (in arXiv:1505.05245 and arXiv:2007.11150), r²SCAN put the d states of Zn and Cd 1.6 to 3.2 eV too high.", "Energies are from the valence-band top, and states are counted down to −12 eV, or −17 for Zn 3d. A shell may have gaps between its marks, so its centre is a mean and needn't be a level. Weight in a distant band can pull a mark far out, and the centre too.", "The shares of the highest filled and the lowest empty state are means over any states that are degenerate with them. Those within 0.3 eV can differ, since a flatter band nearby can outweigh that state.", "The rest of the states lies in shells that aren't named, such as most elements' outer s, or in no orbital, as between the atoms. Most metals' empty p shells aren't projected on, so their neighbours' counts and shares take in part of that weight."], "caution": "Some of these results are doubtful; see the notes after them.", "values": {"filled_shells": {"Zn 3d": {"electrons_per_atom": 9.9, "centre_eV": -5.02, "lower_mark_eV": -7.1, "upper_mark_eV": -3.1}, "C 2p": {"electrons_per_atom": 2.4, "centre_eV": -5.17, "lower_mark_eV": -8.8, "upper_mark_eV": -2.5}, "N 2p": {"electrons_per_atom": 3.6, "centre_eV": -4.47, "lower_mark_eV": -8.5, "upper_mark_eV": -0.4}, "H 1s": {"electrons_per_atom": 0.6, "centre_eV": -6.92, "lower_mark_eV": -10.2, "upper_mark_eV": -4.6}, "S 3p": {"electrons_per_atom": 4.3, "centre_eV": -1.73, "lower_mark_eV": -5.5, "upper_mark_eV": -0.2}}, "shares_within_0.3_eV_of_the_valence_band_top_percent": {"S 3p": 69, "N 2p": 27, "C 2p": 2, "Zn 3d": 1, "the rest": 1}, "shares_within_0.3_eV_of_the_conduction_band_bottom_percent": {"C 2p": 72, "N 2p": 23, "S 3p": 1, "the rest": 4}, "shares_of_the_highest_filled_state_percent": {"S 3p": 68, "N 2p": 27, "C 2p": 2, "Zn 3d": 1, "the rest": 1}, "shares_of_the_lowest_empty_state_percent": {"C 2p": 72, "N 2p": 24, "S 3p": 1, "the rest": 4}}, "structure": {"cell": {"a": 12.85, "b": 12.652, "c": 5.391}, "sites": [["Zn", "2a", 0, 0, 0.1842], ["C", "4c", 0.0343, 0.3807, 0.132], ["C", "4c", 0.0365, 0.4551, 0.9413], ["C", "4c", 0.0817, 0.8233, 0.8363], ["C", "4c", 0.1022, 0.2967, 0.1247], ["C", "4c", 0.109, 0.4448, 0.7505], ["C", "4c", 0.17, 0.0547, 0.5684], ["C", "4c", 0.1766, 0.3604, 0.7536], ["N", "4c", 0.047, 0.8834, 0.9802], ["N", "4c", 0.1107, 0.0511, 0.4029], ["N", "4c", 0.1705, 0.2893, 0.9375], ["H", "4c", 0.0225, 0.6151, 0.2801], ["H", "4c", 0.1033, 0.2334, 0.2596], ["H", "4c", 0.1153, 0.5029, 0.6039], ["H", "4c", 0.217, 0.2228, 0.9279], ["H", "4c", 0.2362, 0.3465, 0.6144], ["S", "4c", 0.1294, 0.7381, 0.6433], ["S", "4c", 0.2468, 0.5581, 0.206]], "relaxed_in": "r²SCAN+rVV10", "starting_structure": "a measured one from the Crystallography Open Database"}, "ground_state": {"method": "r²SCAN+rVV10", "program": "our DFT code", "energy_above_hull_meV_per_atom": 227, "magnetic_order": "none"}, "notes_on_the_results": {"notes": ["What a shell has below the lowest energy that is counted, as in the 2s bands of N, O and F, is left out, so its count can be short. That limit may run through a band here, so the marks and centres of H 1s may depend on it.", "The remaining notes are on the crystal's structure and ground state.", "In our tests on crystals of molecules, so narrow a gap in r²SCAN+rVV10 was typically 25 to 40% narrower than HSE06's, which may itself be too narrow."]}, "run_times": {"this_property": ["Our DFT code, r²SCAN+rVV10 single point with density of states (70 atoms, 45 k-points, 275-point k-mesh for the density of states): 4.0 min on 16 vCPUs (Intel Xeon)."]}}